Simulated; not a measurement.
{"fragment": "Hf(CH3O)(MeCp)", "formula": "HfC7H10O", "abbreviations": {"MeCp": "methylcyclopentadienyl, C6H7"}, "face": "HfN(100)", "about": "Part of a network of reactions for the thermal atomic layer deposition of HfN on itself. The slab was cut from the crystal at rev-vdW-DF2's lattice (a = 4.529 Å), and is 6.9 Å thick, with its lowest 50% of atoms held and Hf and N outermost. In rev-vdW-DF2 it had the lowest surface energy of 6 endings with the film's own formula, of 6 low-index faces that aren't polar, each in its smallest cell. In rev-vdW-DF2's tests of this slab with Cl, CO and an adatom, a finer k-mesh than the energies' moved an energy of adsorption by up to 0.02 eV (1.1%), a wider cell (where the site was the same) by 0.01 eV (0.6%), and more held layers by 0.07 eV (3.0%), where the percentages are of those energies' mean size. Its low work function can bring the program's warning of density in the vacuum, but 7.5 Å more vacuum moved the energies of NH₃, NH₂ and Br by at most 0.001 eV (0.1% of their binding). Vibrations are taken on a rigid slab, so by the reduced mass the stretch of a bond to one of its N, other than H's, can be a quarter or more too low.", "method": "Plane-wave PAW DFT. rev-vdW-DF2 made the structures and vibrations, from starts that learned potentials proposed, and r²SCAN+rVV10, optB88-vdW and RPBE are single points on those structures. optB88-vdW is close kin to rev-vdW-DF2, so their agreement shows little, and RPBE has no dispersion, so it binds large fragments too weakly. A star marks what is adsorbed. Each fragment is alone in its cell on a clean face, where a film that grows is crowded and rough. Energies are electronic, with no zero-point energy unless they say so. The slab is Hf40N40, with its lowest 40 atoms held, in a cell of 1.03 nm² by 25 Å, with a dipole correction. Its k-mesh is 2×2 shifted for structures and 3×3 for energies, which are extrapolated from a Gaussian smearing of 0.2 eV. Each energy had a search for lower electronic states. rev-vdW-DF2's also tested for a magnet, and the other methods have spin only where it found one. Free molecules and solids were relaxed in rev-vdW-DF2 too, in cells and meshes of their own, and each method has one cutoff for them and the slab. Atoms count as bonded within 1.22 times the sum of their covalent radii plus 0.1 Å, and hollows of different stacking aren't told apart. Wavenumbers are with the slab held still, so by the reduced mass the stretch of a bond to one of its atoms is too low, by up to about half where that atom is much the lighter.", "search": "The learned potential PET-MAD relaxed 112 starts, which were made by docking it at random sites. It then tried 96 changes to the lowest. Another learned potential relaxed 144 more starts. DFT relaxed 5 of the proposed structures.", "known_errors": ["Against 9 binding energies of H, O and small molecules on Ru, Rh and Ir, derived from measurements, the mean absolute error was 0.33 eV (29% of the mean size) in rev-vdW-DF2, 0.49 (43%) in r²SCAN+rVV10, 0.33 (29%) in optB88-vdW and 0.29 (25%) in RPBE. In rev-vdW-DF2, all of them were too strong. RPBE's error is mostly that of NH₃ and two alkanes, which it binds too weakly or not at all. In rev-vdW-DF2, 7 differences between them of over 0.2 eV (0.61 on average) were 25% off, and 100% had the right sign. So rev-vdW-DF2 missed our pass mark (0.2 eV and 25%, with differences under 50% off and 85% right in sign). Trends between faces are barely tested. No measured case had a halogen, a precursor or a large ligand, or was on Mo or a compound.", "In all 26 whole reactions that were checked against tabulated enthalpies (of metal halides, carbonyls and RuO₄), all four methods put the way from the gaseous precursor to the film too far uphill, by a mean 1.6 to 1.9 eV a molecule (47% to 57% of the mean size). Their spread doesn't show this error, and how it's shared among the steps is unknown.", "A random 75 early fragments were searched again, about three times as hard and from another seed. In rev-vdW-DF2 that found a state over 0.1 eV lower (3% of a mean formation energy) in 6 of them, by at most 0.8 eV. The larger ones among them had had about 50 to 65 starts on PET-MAD, where later ones have 112."], "first_starts_that_became_something_else_on_PET-MAD": {"Hf(cyclo[C(CH3)(OCH3)CHCHCHCH])*": 1, "Hf(cyclo[C(CH3)CHCH(OCH3)CHCH])*": 1, "HfH(cyclo[C(CH3)CCHCHCH])(CH3O)*": 1, "HfH(cyclo[C(CH3)CHCCHCH])(CH3O)*": 1, "others": 1}, "formation_energy_eV": {"reaction": "Hf(solid) + 7 CH4(g) + H2O(g) → Hf(CH3O)(MeCp)* + 10 H2(g)", "rev-vdW-DF2": 3.83, "r²SCAN+rVV10": 4.29, "optB88-vdW": 3.5, "RPBE": 6.37, "range": "2.87 eV, 64% of their mean size (0.79 eV without RPBE)", "signs": "agree"}, "in_rev-vdW-DF2": {"bonded": "Hf to 4 Hf and 1 N; O to 1 Hf", "bonds_to_the_slab_Å": {"Hf1–N(s)": [2.12], "Hf1–Hf(s)": [3.12, 3.15, 3.16, 3.17], "O19–Hf(s)": [2.2]}, "own_bonds_Å": {"Hf1–C6": 2.51, "C2–C6": 1.5, "Hf1–C7": 2.54, "C6–C7": 1.42, "Hf1–C9": 2.53, "C7–C9": 1.42, "Hf1–C11": 2.49, "C9–C11": 1.42, "Hf1–C13": 2.47, "C6–C13": 1.44, "C11–C13": 1.44, "Hf1–O19": 2.07, "C15–O19": 1.42}, "bader_charge_e": -0.19, "bader_charges_e": {"Hf1": 1.29, "C2": 0.03, "C6": -0.12, "C7": -0.16, "C9": -0.15, "C11": -0.15, "C13": -0.29, "C15": 0.51, "O19": -1.24}, "work_function_eV": {"clean": 2.87, "with_it": 2.81}, "d_band_centre_of_the_bonded_atoms_when_clean_eV": 1.44, "largest_move_of_a_slab_atom_Å": 0.12, "wavenumbers_cm-1": "45 51 58 66 86 93 121 135 154 174 180 197 253 266 310 311 329 402 583 587 617 742 759 813 823 849 913 960 987 1007 1027 1047 1050 1126 1147 1192 1220 1321 1349 1370 1382 1415 1427 1429 1432 1435 1459 2878 2898 2941 2955 2969 2973 3005 3110 3127 3144", "poses_and_their_eV_above_it_on_the_structures_mesh": [["Hf to 4 Hf and 1 N; O to 1 Hf", 0.0], ["Hf to 4 Hf and 1 N; C to 1 Hf; O to 1 Hf", 0.0]], "structure_Å": "Hf1 0.00 0.00 2.08; C2 -1.25 3.11 3.49; H3 -1.00 3.93 4.19; H4 -2.23 2.70 3.78; H5 -1.35 3.55 2.48; C6 -0.18 2.06 3.51; C7 -0.10 0.97 4.42; H8 -0.90 0.66 5.09; C9 1.17 0.35 4.29; H10 1.52 -0.53 4.83; C11 1.91 1.05 3.30; H12 2.93 0.84 2.99; C13 1.07 2.10 2.80; H14 1.42 2.97 2.22; C15 -1.00 -2.91 3.11; H16 -0.92 -2.51 4.13; H17 -1.97 -3.43 2.99; H18 -0.19 -3.65 2.95; O19 -0.90 -1.86 2.15; Hf(s) 1.02 2.09 -0.07; Hf(s) 2.09 -1.02 -0.05; Hf(s) -2.09 1.08 -0.04; Hf(s) -1.04 -2.04 -0.04; N(s) -0.02 0.00 -0.04"}, "run_times": ["a search for a fragment's poses with the learned potential PET-MAD (99 atoms): 837 s on 16 vCPUs (AMD EPYC).", "relaxations with a learned potential, and not DFT (99 atoms): 28 s on one shared H100.", "rev-vdW-DF2 relaxation of a slab, 6 runs (80 to 99 atoms): 41 to 965 s each on 16 vCPUs (AMD EPYC, Intel Xeon).", "rev-vdW-DF2 single point on a slab, with a search for lower electronic states, 4 runs (80 to 99 atoms): 50 to 641 s each on 16 vCPUs (AMD EPYC, Intel Xeon).", "r²SCAN+rVV10 single point on a slab, with a search for lower electronic states, 2 runs (80 to 99 atoms): 185 to 308 s each on 16 vCPUs (AMD EPYC).", "optB88-vdW single point on a slab, with a search for lower electronic states, 2 runs (80 to 99 atoms): 68 to 114 s each on 16 vCPUs (AMD EPYC, Intel Xeon).", "RPBE single point on a slab, with a search for lower electronic states, 2 runs (80 to 99 atoms): 60 to 176 s each on 16 vCPUs (AMD EPYC).", "rev-vdW-DF2 force constants of an adsorbate by finite differences in the DFT code, 4 runs (99 atoms): 774 to 2,436 s each on 16 vCPUs (AMD EPYC, Intel Xeon)."]}